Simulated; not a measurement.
{"formula": "V3CrNi12", "space_group": "P4/mmm", "property": "magnetic ground state among collinear orders", "method": {"name": "r²SCAN", "program": "dft", "known_error": "On metals of V to Ni other than oxides and halides in our tests, it told rightly whether a magnet has a net moment or is an antiferromagnet in 82 of 96, made strong magnets' net moments 14% too large on average, and gave moments to 13 of 22 that have no magnetic order. Its competing phases and elements may have used any of our builds. Put on one zero, their energies agreed within 0.13 meV per atom in nine of ten, but about one magnetic run in fifty ended in another state."}, "notes": ["The moments are spins alone, and a site's is that within a sphere whose radius is about 0.4 of its atom's shortest bond.", "A label such as V1 counts that element's sites, in the structure's order.", "The polarisation is averaged over about 0.1 eV.", "Moments that are too large can reverse the polarisation's sign, as they do in iron.", "r²SCAN puts the magnetic metals Cr, Fe and Co too low in energy beside many of their compounds, so one that has been made can seem unstable, most of all where that element is among its competing phases.", "In our tests r²SCAN made most magnetic metals' net moments too large, a few by over half. A weak moment can be several times too large, and even a large one may not be real."], "caution": "Some of these results are doubtful; see the notes after them.", "structure": {"cell": {"a": 3.532, "c": 14.096}, "sites": [["V", "1a", 0, 0, 0], ["V", "2g", 0, 0, 0.2532], ["Cr", "1b", 0, 0, 0.5], ["Ni", "1c", 0.5, 0.5, 0], ["Ni", "1d", 0.5, 0.5, 0.5], ["Ni", "2h", 0.5, 0.5, 0.2471], ["Ni", "4i", 0, 0.5, 0.1247], ["Ni", "4i", 0, 0.5, 0.3706]], "relaxed_in": "r²SCAN", "starting_structure": "a calculated one from the Alexandria database"}, "values": {"magnetic_order": "ferromagnetic", "kind_of_order_is_decided_in_this_method": false, "net_moment_μB_per_formula_unit": 5.39, "magnetisation_T": 0.36, "site_moments_μB": {"V1": 0.88, "V2": 0.6, "Cr": 2.95, "Ni1": -0.05, "Ni2": 0.04, "Ni4": -0.03}, "spin_polarisation_at_fermi_level_percent": 93, "list_of_orders": [{"order": "parallel spins", "energy_meV_per_magnetic_atom": 0}, {"order": "spins opposed in none of the Cr–Cr pairs at 3.53 Å, none at 4.99 Å and half at 14.10 Å", "energy_meV_per_magnetic_atom": 3.7}, {"order": "spins opposed in none of the Cr–Cr pairs at 3.53 Å, none at 4.99 Å and all at 14.10 Å", "energy_meV_per_magnetic_atom": 9.2}, {"order": "spins opposed in all of the Cr–Cr pairs at 3.53 Å, none at 4.99 Å and none at 14.10 Å", "energy_meV_per_magnetic_atom": 11.0}]}, "ground_state": {"method": "r²SCAN", "program": "dft", "energy_above_hull_meV_per_atom": 40}, "notes_on_the_results": {"notes": ["By their coarse meshes of k-points, the list's energies can be several meV off.", "The magnetic order is undecided, since the lowest states are too close to rank with confidence. One of them has a net moment of 0.4 μB per formula unit, and the values are for another.", "This is the lowest state found from ten collinear starts. The list's distances and energies, per V or Cr atom, are from rougher runs with fewer k-points, on the structure relaxed from parallel spins. With the two compared states relaxed and with the full k-points, the best other state of short period (spins opposed in none of the pairs at 3.53 Å, none at 4.99 Å and all at 14.10 Å) lies 6.8 meV per V or Cr atom higher. An order that turns over less often, as with two layers up and two down, or unevenly, as with one spin in four, lies closer to parallel spins, at +3.6 meV per V or Cr atom with the full k-points, but isn't counted as the best other state. The list leaves out further states, from +12.9 up."]}}